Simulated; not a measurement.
{"series": "ZrBr*, on the clean faces of conductors", "what_changes": "the face", "about": "These values are gathered from the members' own records, and the series may have further members that aren't given here. A pair of members is compared in the methods that have both. The methods disagree on it if two put it in opposite orders, each by more than any stated margin, and it's otherwise too close to tell if one is within that margin. Signs are counted likewise. A percentage is null where the mean size is within the margin. Agreement between methods doesn't show that they're right.", "quantities": [{"quantity": "the energy of Zr(solid) + HBr(g) → ZrBr* + 0.5 H2(g), in eV", "methods_and_checks": ["Plane-wave PAW DFT. rev-vdW-DF2 made the structures and vibrations, from starts that learned potentials proposed, and r²SCAN+rVV10, optB88-vdW and RPBE are single points on those structures. optB88-vdW is close kin to rev-vdW-DF2, so their agreement shows little, and RPBE has no dispersion, so it binds large fragments too weakly. A star marks what is adsorbed. Each fragment is alone in its cell on a clean face, where a film that grows is crowded and rough. Energies are electronic, with no zero-point energy unless they say so. Against 9 binding energies of H, O and small molecules on Ru, Rh and Ir, derived from measurements, the mean absolute error was 0.33 eV (29% of the mean size) in rev-vdW-DF2, 0.49 (43%) in r²SCAN+rVV10, 0.33 (29%) in optB88-vdW and 0.29 (25%) in RPBE. In rev-vdW-DF2, all of them were too strong. RPBE's error is mostly that of NH₃ and two alkanes, which it binds too weakly or not at all. In rev-vdW-DF2, 7 differences between them of over 0.2 eV (0.61 on average) were 25% off, and 100% had the right sign. So rev-vdW-DF2 missed our pass mark (0.2 eV and 25%, with differences under 50% off and 85% right in sign). Trends between faces are barely tested. No measured case had a halogen, a precursor or a large ligand, or was on Mo or a compound. In all 26 whole reactions that were checked against tabulated enthalpies (of metal halides, carbonyls and RuO₄), all four methods put the way from the gaseous precursor to the film too far uphill, by a mean 1.6 to 1.9 eV a molecule (47% to 57% of the mean size). Their spread doesn't show this error, and how it's shared among the steps is unknown."], "members": [{"member": "D0₂₃-ZrAl₃(110)", "rev-vdW-DF2": -2.11, "r²SCAN+rVV10": -2.33, "optB88-vdW": -2.19, "RPBE": -2.09}, {"member": "ZrSi₂(021)", "rev-vdW-DF2": -2.8, "r²SCAN+rVV10": -3.04, "optB88-vdW": -2.84, "RPBE": -2.59}], "agreement": {"margin": 0.05, "all methods but RPBE": {"on_each_member's_sign": {"agree": 2, "disagree": 0}, "on_each_pair's_order": {"agree": 1, "disagree": 0}}, "all methods": {"on_each_member's_sign": {"agree": 2, "disagree": 0}, "on_each_pair's_order": {"agree": 1, "disagree": 0}}, "r²SCAN+rVV10 against rev-vdW-DF2": {"on_each_member's_sign": {"agree": 2, "disagree": 0}, "on_each_pair's_order": {"agree": 1, "disagree": 0}, "mean_difference": -0.23, "mean_absolute_difference_as_percent_of_the_mean_size": 9.4, "mean_absolute_difference_in_changes_between_members_as_percent_of_their_mean_size": 2.9}, "optB88-vdW against rev-vdW-DF2": {"on_each_member's_sign": {"agree": 2, "disagree": 0}, "on_each_pair's_order": {"agree": 1, "disagree": 0}, "mean_difference": -0.06, "mean_absolute_difference_as_percent_of_the_mean_size": 2.4, "mean_absolute_difference_in_changes_between_members_as_percent_of_their_mean_size": 5.8}, "RPBE against rev-vdW-DF2": {"on_each_member's_sign": {"agree": 2, "disagree": 0}, "on_each_pair's_order": {"agree": 1, "disagree": 0}, "mean_difference": 0.115, "mean_absolute_difference_as_percent_of_the_mean_size": 4.7, "mean_absolute_difference_in_changes_between_members_as_percent_of_their_mean_size": 27.5}}}]}